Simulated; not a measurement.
{"formula": "Cu2CrS4", "space_group": "Imma", "property": "band gap", "method": {"name": "HSE06, without phonons or spin–orbit coupling", "program": "dft", "known_error": "In our tests HSE06 left no gap in two magnets that are measured to have one of about 1 eV or more."}, "notes": ["The calculation keeps the crystal's symmetry, so it could miss a gap that needs orbitals or charges to order, or atoms to pair.", "The remaining notes are on the crystal's structure and ground state.", "Without a U, r²SCAN can turn an insulating sulfide or selenide with moments into a metal, as r²SCAN did GaV₄S₈ in our tests, though most such metals had no gap in HSE06 either.", "r²SCAN can give a metal moments that are too large, or that the real one lacks, and can choose the wrong order."], "caution": "The crystal's structure or ground state is in some doubt; see the notes after the results.", "structure": {"cell": {"a": 6.823, "b": 7.021, "c": 9.766}, "sites": [["Cu", "4a", 0, 0, 0], ["Cu", "4e", 0, 0.25, 0.6269], ["Cr", "4c", 0.25, 0.25, 0.25], ["S", "8h", 0, 0.0163, 0.2443], ["S", "8i", 0.2348, 0.25, 0.0078]], "relaxed_in": "r²SCAN", "starting_structure": "a guess, made by putting other elements into a known structure and scaling its cell"}, "values": {"band_gap_eV": 0.0}, "ground_state": {"method": "r²SCAN", "program": "dft", "energy_above_hull_meV_per_atom": 83, "band_gap_eV": 0.0, "magnetic_order": "antiferromagnetic"}, "notes_on_the_results": {"notes": ["The remaining notes are on the crystal's structure and ground state.", "In its magnetic order, a distortion shifts atoms by up to 0.03 Å, which is averaged out in the structure that is given."]}, "run_times": {"this_property": ["HSE06 single point with band energies, 2 runs (28 atoms, 32 k-points, bands at 6 k-points, spin-polarised): 2.8 to 3.5 min each on 32 vCPUs (AMD EPYC).", "PBEsol+U single point, 6 runs (28 atoms, 9 k-points, spin-polarised): 17 to 35 s each on 4 vCPUs (AMD EPYC), summing to 2.7 min.", "PBEsol+U search for the lowest filling of the orbitals (28 atoms, 9 k-points, spin-polarised, light settings): 26 s on 4 vCPUs (AMD EPYC).", "Together these used 3.5 vCPU-hours."]}}